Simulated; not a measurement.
{"formula": "YCu3Rh4O12", "space_group": "Im-3", "property": "elastic stiffness", "method": {"name": "r²SCAN, from the stresses under strains of about 2% with the atoms relaxed, at 0 K", "program": "dft", "known_error": "In our tests of r²SCAN on semiconductors and insulators without moments, the bulk modulus was typically 6% from the measured one (167 crystals), and the shear modulus 4%, mostly too high (57). The strained cells have tetrahedra with Blöchl's correction."}, "notes": ["The constants are the independent ones, in Voigt's notation.", "The first three moduli are a polycrystal's, as Hill's means of Reuss's and Voigt's bounds, and they give the sound speeds and the Debye temperature. The hydrostatic bulk modulus is a single crystal's, in the limit of zero pressure. The minimum conductivity is Cahill's estimate of what vibrations alone would carry in the same solid fully disordered, at high temperature, and isn't the crystal's.", "An elastically stable crystal can still have unstable vibrations.", "The remaining notes are on the crystal's structure and ground state.", "r²SCAN binds monovalent Cu in oxides too weakly against divalent Cu and the metal, by about 0.1 eV for each Cu atom in our test against measurement. So it makes Cu₂O unstable against CuO and Cu, though the real one is stable.", "r²SCAN puts Cu's and Ag's filled d levels too high, so such a compound's gap is typically 0.8 to 1.5 eV too narrow, and can close."], "structure": {"cell": {"a": 7.404}, "sites": [["Y", "2a", 0, 0, 0], ["Cu", "6b", 0, 0.5, 0.5], ["Rh", "8c", 0.25, 0.25, 0.25], ["O", "24g", 0, 0.1631, 0.3049]], "relaxed_in": "r²SCAN", "starting_structure": "a calculated one from the Alexandria database"}, "values": {"bulk_modulus_GPa": 239, "shear_modulus_GPa": 83.8, "young_modulus_GPa": 225, "poisson_ratio": 0.34, "elastically_stable": true, "elastic_constants_GPa": {"C11": 400, "C12": 158, "C44": 65.4}, "density_g_per_cm3": 7.23, "hydrostatic_bulk_modulus_GPa": 239, "bulk_modulus_bounds_GPa": [239, 239], "shear_modulus_bounds_GPa": [80.0, 87.5], "universal_anisotropy_index": 0.47, "bulk_over_shear_modulus": 2.85, "young_moduli_along_x_y_z_GPa": [310, 310, 310], "linear_compressibilities_along_x_y_z_per_TPa": [1.4, 1.4, 1.4], "longitudinal_sound_speed_km_per_s": 6.96, "transverse_sound_speed_km_per_s": 3.4, "mean_sound_speed_km_per_s": 3.82, "debye_temperature_K": 526, "minimum_lattice_thermal_conductivity_W_per_m_K": 1.6}, "ground_state": {"method": "r²SCAN", "program": "dft", "energy_above_hull_meV_per_atom": 26, "magnetic_order": "none"}, "run_times": {"this_property": ["r²SCAN relaxation in a fixed cell for the elastic constants, 2 runs (20 atoms, 11×11×11 k-mesh): 49 s (6 steps) and 53 s (5 steps) on 16 vCPUs (Intel Xeon)."]}}